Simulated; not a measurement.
{"formula": "Co2CrGa", "space_group": "P4/mmm", "property": "plasma frequency and Fermi velocity", "method": {"name": "r²SCAN", "program": "The DFT code and BoltzTraP2 26.3.1", "known_error": "In our tests on 28 metals, its plasma frequencies missed the measured ones by 13% in the median and were mostly too high, most of all in the magnets Fe and FeSn, at 1.7 and 2.6 times the measured."}, "notes": ["BoltzTraP2 interpolated the bands from 369 irreducible k-points. The sums over the Fermi surface are at 300 K, without spin–orbit coupling. The plasma frequency is Drude's, unscreened. All electrons are taken to have one mean free path λ, which isn't calculated. Correlations that make electrons heavier are left out.", "These are the figures of the magnetic order that is given, and can change much with that order.", "The remaining notes are on the crystal's structure and ground state.", "r²SCAN puts the magnetic metals Cr, Fe and Co too low in energy beside many of their compounds, so one that has been made can seem unstable, most of all where that element is among its competing phases.", "r²SCAN can give a metal moments that are too large, or that the real one lacks, and can choose the wrong order."], "caution": "The crystal's structure or ground state is in some doubt; see the notes after the results.", "structure": {"cell": {"a": 2.858, "c": 5.632}, "sites": [["Co", "2g", 0, 0, 0.2424], ["Cr", "1c", 0.5, 0.5, 0], ["Ga", "1d", 0.5, 0.5, 0.5]], "relaxed_in": "r²SCAN", "starting_structure": "a calculated one from the Alexandria database"}, "values": {"plasma_frequency_eV": 3.62, "rms_fermi_velocity_1e5_m_per_s": 2.97, "resistivity_times_mean_free_path_1e-16_ohm_m2": 12.7, "lowest_plasma_frequency_eV": 3.59, "highest_plasma_frequency_eV": 3.67, "resistivity_times_mean_free_path_along_best_axis_1e-16_ohm_m2": 12.5, "resistivity_times_mean_free_path_along_worst_axis_1e-16_ohm_m2": 12.8, "spin_polarisation_of_current_percent": 32}, "ground_state": {"method": "r²SCAN", "program": "dft", "energy_above_hull_meV_per_atom": 69, "magnetic_order": "ferromagnetic"}, "notes_on_the_results": {"notes": ["The plasma frequency is 3.59 eV in the ab plane and 3.67 along c, with a root mean square of 3.62.", "The resistivity times λ is 12.8 × 10⁻¹⁶ Ω m² in the ab plane and 12.5 along c, with a harmonic mean of 12.7.", "The mean plasma frequency is 2.94 eV for the majority spin and 2.11 eV for the minority spin, which add in squares. In these sums the two spins have 0.53 and 0.12 states per eV and atom, with root-mean-square velocities of 2.68 and 4.00 × 10⁵ m/s. With one relaxation time, the current's spin polarisation is 32%, in favour of the majority spin.", "The remaining notes are on the crystal's structure and ground state.", "The crystal's relaxation moved far from the starting structure.", "Another structure of this formula, a measured one (COD 1524165) in space group Fm-3m, lies 34 meV per atom below the crystal."]}, "run_times": {"this_property": ["r²SCAN single point with band energies (4 atoms, 4,536 k-points, bands at 160 k-points, spin-polarised): 55 s on 4 vCPUs (Intel Xeon).", "r²SCAN single point with band energies, 2 runs (4 atoms, 4,536 k-points, spin-polarised): 9 s (bands at 320 k-points) and 14 s (bands at 369 k-points) on 16 vCPUs.", "BoltzTraP2, band interpolation and Boltzmann transport, 2 runs (4 atoms, 7 bands): 9 s (160 irreducible k-points) and 9 s (369 irreducible k-points) on 4 vCPUs (Intel Xeon).", "Together these used 11 vCPU-minutes."]}}